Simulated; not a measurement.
{"formula": "C4H7InO5", "space_group": "Cmcm", "property": "Seebeck coefficient against doping and temperature", "of": {"carriers": "electrons"}, "method": {"name": "Boltzmann equation at a constant relaxation time, on r²SCAN's bands with spin–orbit coupling and without rVV10", "program": "The DFT code and BoltzTraP2 26.3.1", "known_error": "In our only tests with gaps over 1 eV in r²SCAN, on three oxides and TiCoSb, whose gaps reach 2.2 eV, it fell short of all 14 measured coefficients, typically by a third."}, "notes": ["BoltzTraP2 interpolated the bands from 56 k-points that symmetry leaves distinct, and misses further points near the edges by about 1 meV.", "Each mass is that of one parabolic band with as many electrons and the same conductivity or Seebeck coefficient.", "The values without an axis are for grains of all orientations side by side.", "While one sign of carrier conducts, the coefficient depends on how the relaxation time changes with energy, and not on its length. The second set of values has scattering in proportion to the density of states, which in doped crystals missed measurements by more, nearly always falling short, and sometimes had the wrong sign.", "The highest power factor is sought among the dopings of 10¹⁷ to 10²¹ per cm³ that give the coefficient the carriers' own sign, and leave the Fermi level within 0.5 eV of the gap.", "Doping only moves the Fermi level in the static crystal's bands, which is crude at 10²¹ per cm³. Phonon drag and polarons are left out, and whether the crystal can be so doped or so heated isn't calculated.", "The remaining notes are on the crystal's structure and ground state.", "The gap in r²SCAN+rVV10 is typically 20 to 30% too narrow, by our tests."], "values": {"net_doping_per_cm3": [1e+18, 1e+19, 1e+20, 1e+21], "seebeck_coefficient_microvolt_per_K": {"300 K": [-466, -271, -105, -19], "600 K": [-557, -360, -174, -47], "900 K": [-616, -418, -228, -80]}, "seebeck_coefficient_with_scattering_by_density_of_states_microvolt_per_K": {"300 K": [-412, -221, -67, 31], "600 K": [-500, -304, -121, 27], "900 K": [-554, -356, -165, 1]}, "seebeck_coefficient_by_axis_microvolt_per_K": {"a": {"300 K": [-463, -269, -101, -3], "600 K": [-550, -353, -166, -30], "900 K": [-605, -407, -215, -64]}, "b": {"300 K": [-465, -271, -105, -10], "600 K": [-555, -358, -171, -29], "900 K": [-608, -410, -218, -58]}, "c": {"300 K": [-468, -274, -108, -35], "600 K": [-565, -368, -184, -70], "900 K": [-631, -434, -244, -104]}}, "conductivity_over_relaxation_time_1e18_per_ohm_m_s": {"300 K": [0.033, 0.33, 3.1, 18], "600 K": [0.03, 0.3, 2.8, 16], "900 K": [0.024, 0.24, 2.2, 13]}, "conductivity_over_relaxation_time_by_axis_1e18_per_ohm_m_s": {"a": {"300 K": [0.029, 0.28, 2.6, 12], "600 K": [0.025, 0.25, 2.3, 11], "900 K": [0.019, 0.19, 1.7, 8.8]}, "b": {"300 K": [0.037, 0.37, 3.4, 18], "600 K": [0.033, 0.33, 3.1, 15], "900 K": [0.026, 0.26, 2.4, 12]}, "c": {"300 K": [0.034, 0.34, 3.3, 24], "600 K": [0.032, 0.32, 3.1, 21], "900 K": [0.027, 0.27, 2.6, 17]}}, "fermi_level_above_the_conduction_band_bottom_eV": {"300 K": [-0.08, -0.01, 0.09, 0.34], "600 K": [-0.21, -0.09, 0.06, 0.3], "900 K": [-0.37, -0.19, 0.0, 0.26]}, "conductivity_mass_in_electron_masses": {"300 K": [0.85, 0.85, 0.9, 1.6], "600 K": [0.94, 0.95, 1.0, 1.8], "900 K": [1.2, 1.2, 1.3, 2.2]}, "seebeck_mass_in_electron_masses": {"300 K": [0.81, 0.81, 0.82, 0.64], "600 K": [0.82, 0.82, 0.82, 0.8], "900 K": [0.86, 0.86, 0.87, 0.93]}, "highest_power_factor_over_relaxation_time_1e10_W_per_m_K2_s": {"300 K": 3.6, "600 K": 8.7, "900 K": 13}, "doping_at_that_power_factor_per_cm3": {"300 K": 6e+19, "600 K": 1e+20, "900 K": 2e+20}, "seebeck_coefficient_at_that_power_factor_microvolt_per_K": {"300 K": -138, "600 K": -152, "900 K": -167}, "gap_of_these_bands_eV": 5.16}, "structure": {"cell": {"a": 14.525, "b": 6.527, "c": 7.29}, "sites": [["In", "4a", 0, 0, 0], ["H", "4c", 0, 0.3067, 0.25], ["H", "8g", 0.1811, 0.4272, 0.25], ["H", "16h", 0.2542, 0.4045, 0.6272], ["C", "8g", 0.1355, 0.7337, 0.25], ["C", "8g", 0.2122, 0.5799, 0.25], ["O", "4c", 0, 0.1596, 0.25], ["O", "16h", 0.1056, 0.2088, 0.5955]], "relaxed_in": "r²SCAN+rVV10", "starting_structure": "a measured one from the Crystallography Open Database"}, "ground_state": {"method": "r²SCAN+rVV10", "program": "dft", "energy_above_hull_meV_per_atom": 113, "magnetic_order": "none"}, "notes_on_the_results": {"notes": ["The bands have a gap of 5.16 eV, against a gap of 5.16 eV without spin–orbit coupling.", "Within 0.3 eV of their bottom, the conduction bands have minima at Γ (one valley)."]}, "run_times": {"this_property": ["r²SCAN single point (34 atoms, 36 k-points): 10 s on 4 vCPUs (AMD EPYC).", "r²SCAN single point (34 atoms, 120 k-points): 11 s on 16 vCPUs (AMD EPYC).", "r²SCAN single point with band energies (34 atoms, 36 k-points, bands at 48 k-points): 8 s on 16 vCPUs (AMD EPYC).", "r²SCAN single point with band energies (34 atoms, 36 k-points, bands at 8 k-points): 14 s on 4 vCPUs (AMD EPYC).", "r²SCAN+SOC single point with band energies, 2 runs (34 atoms, 36 k-points): 23 s (bands at 28 k-points) and 36 s (bands at 64 k-points) on 16 vCPUs (AMD EPYC).", "BoltzTraP2, band interpolation and Boltzmann transport (34 atoms, 17 bands, 56 irreducible k-points): 4 s on 4 vCPUs (Intel Xeon).", "BoltzTraP2, band interpolation and search for valleys (34 atoms, 17 bands, 56 irreducible k-points): 2 s on 4 vCPUs (Intel Xeon).", "Together these used 23 vCPU-minutes."]}}